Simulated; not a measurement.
{"formula": "Ba12SrAg5", "space_group": "Immm", "property": "relaxed structure and formation energy", "method": {"name": "r²SCAN", "program": "dft", "known_error": "On alloys and other crystals with few anions or none in our tests, it missed measured formation enthalpies by 0.05 eV per atom and volumes by 1.5% on average. Its competing phases and elements may have used any of our builds. Put on one zero, their energies agreed within 0.13 meV per atom in nine of ten, but about one magnetic run in fifty ended in another state."}, "notes": ["A learned potential took the relaxation's first steps, and DFT finished it. No distortion of lower symmetry was looked for, except any that an order of spins or orbitals brings, so the crystal may be unstable against one.", "The hull is built from a list of measured and predicted phases of these elements, in the same method. Most of those were relaxed by a learned potential and then loosely by DFT, which in a few left the potential's cell as it was.", "In our tests the cohesive energies of 22 transition metals missed by 0.4 eV per atom on average, and a compound carries its elements' errors in proportion.", "The states at the Fermi level are averaged over about 0.1 eV.", "A label such as Ba1 counts that element's sites, in the structure's order.", "The formation energy is relative to bcc Ba, fcc Sr (ferromagnetic in r²SCAN, unlike the real metal; the moments lower that metal by about 8 meV per Sr atom) and fcc Ag.", "Our list of phases has no other structure of this formula, so none was compared.", "r²SCAN can give a metal moments that are too large, or that the real one lacks, and can choose the wrong order."], "caution": "Some of these results are doubtful; see the notes after them.", "structure": {"cell": {"a": 11.574, "b": 12.057, "c": 12.592}, "sites": [["Ba", "8l", 0, 0.1867, 0.2996], ["Ba", "8m", 0.3141, 0, 0.1783], ["Ba", "8n", 0.2019, 0.3231, 0], ["Sr", "2a", 0, 0, 0], ["Ag", "2c", 0.5, 0.5, 0], ["Ag", "4h", 0, 0.3781, 0.5], ["Ag", "4j", 0.5, 0, 0.3858]], "relaxed_in": "r²SCAN", "before_relaxation": {"source": "a calculated one from the Alexandria database", "space_group": "Immm", "cell": {"a": 11.492, "b": 11.815, "c": 12.757}, "sites": [["Ba", "8l", 0, 0.189, 0.2864], ["Ba", "8m", 0.3118, 0, 0.1788], ["Ba", "8n", 0.2125, 0.3207, 0], ["Sr", "2a", 0, 0, 0], ["Ag", "2c", 0.5, 0.5, 0], ["Ag", "4h", 0, 0.3696, 0.5], ["Ag", "4j", 0.5, 0, 0.3859]]}}, "values": {"formation_energy_eV_per_atom": -0.131, "energy_above_hull_meV_per_atom": 26, "cohesive_energy_eV_per_atom": 2.39, "band_gap_eV": 0.0, "states_at_fermi_level_per_eV_per_atom": 0.92, "unenhanced_sommerfeld_coefficient_mJ_per_K2_per_mol_of_atoms": 2.17, "density_g_per_cm3": 4.3, "volume_Å3_per_atom": 48.81, "magnetic_order": "ferromagnetic", "kind_of_order_is_decided_in_this_method": false, "net_moment_μB_per_formula_unit": 1.18, "dimensions_of_bonding": 3, "is_polar": false, "nearest_neighbours_Å": {"Ag–Ag": 2.88, "Ba–Ag": 3.38, "Ba–Sr": 4.27}, "neighbours": {"Ba1": "2 Ag at 3.38 and 3.42 Å (84° apart), 4 Ba (2 at 4.28 and 2 at 4.36 Å) and 1 Sr at 4.39 Å", "Ba2": "3 Ag (1 at 3.38 and 2 at 3.44 Å), 1 Sr at 4.27 Å and 3 Ba (1 at 4.30 and 2 at 4.36 Å)", "Ba3": "4 Ag (2 at 3.48, 1 at 4.06 and 1 at 4.22 Å, the nearest two 49° apart), 3 Ba (1 at 4.27 and 2 at 4.28 Å) and 1 Sr at 4.54 Å", "Sr": "12 Ba (4 at 4.27, 4 at 4.39 and 4 at 4.54 Å) [icosahedron]", "Ag1": "8 Ba (4 at 3.38 and 4 at 4.06 Å)", "Ag2": "1 Ag at 2.94 Å and 8 Ba (2 at 3.42, 4 at 3.44 and 2 at 4.22 Å)", "Ag3": "1 Ag at 2.88 Å and 6 Ba (2 at 3.38 and 4 at 3.48 Å)"}, "lowest_mixture_of_other_formulas": [{"formula": "BaAg", "space_group": "Pnma", "share_of_atoms": 0.556, "formation_energy_eV_per_atom": -0.267, "structure_is_from": "the Materials Project"}, {"formula": "Ba13Sr2", "space_group": "P-1", "share_of_atoms": 0.417, "formation_energy_eV_per_atom": -0.022, "structure_is_from": "Alexandria"}, {"formula": "Ba", "share_of_atoms": 0.028}], "energy_above_that_mixture_meV_per_atom": 26}, "notes_on_the_results": {"notes": ["A rougher run with slight opposed spins ended close enough in energy to parallel spins that those may not be the lowest, so the kind of order isn't decided."]}, "run_times": {"relaxation_and_ground_state": ["The learned potential PET-MAD, first guess at the structure, which DFT may not use (18 atoms): 12 s on 4 vCPUs (AMD EPYC).", "r²SCAN single point, 2 runs (18 atoms): 25 s (45 k-points, light settings) and 92 s (16 k-points, spin-polarised) on 4 vCPUs (AMD EPYC).", "r²SCAN single point, 6 runs (spin-polarised, light settings): from 36 s (18 atoms, 48 k-points) to 3.9 min (36 atoms, 32 k-points) on 16 vCPUs (AMD EPYC), summing to 9.1 min.", "r²SCAN relaxation, 4 runs (18 atoms): from 24 s (108 k-points, 2 steps) to 10 min (72 k-points, spin-polarised, 12 steps) on 16 vCPUs (AMD EPYC), summing to 13 min.", "r²SCAN single point with band energies (18 atoms, 96 k-points, bands at 51 k-points, spin-polarised): 1.9 min on 16 vCPUs (AMD EPYC).", "Together these used 6.5 vCPU-hours."]}}